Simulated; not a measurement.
{"material": "amorphous Al₆₅La₂₀Hf₉Zr₆ oxide", "family": "amorphous high-κ oxides", "design": {"base": "Al", "second": "Hf", "second_percent": 9, "third": "Zr", "third_percent": 6, "fourth": "La", "fourth_percent": 20, "nitrogen": 0}, "nominal_atomic_percent": {"Al": 25.24, "Hf": 3.5, "La": 7.77, "O": 61.17, "Zr": 2.33}, "method": "One cell of this glass, which learned potentials quenched from the melt and DFT then relaxed. One cell's values scatter about the glass's. Springs kept the hot anions from pairing. So fast a quench leaves more disorder than a real glass has, and the composition may really crystallise or unmix. VASP then calculated the cells in r²SCAN+rVV10 at one k-point, without spin. A cell counts as relaxed if no force is over 0.15 eV/Å. A learned potential proposes how the ions follow a strain or a field, and directions in which it slides are pinned. That can leave one cell's modulus a fifth too high. The moduli are Voigt's averages, an upper bound. Neighbours are counted within 1.32 times the cation's usual distance to its three nearest anions, and their means are over the cations. The mean bond length averages each kind of bond's median. The formation energy is from the elements' crystals and molecules, whose runs had their own cutoff and k-meshes, with no correction. The electrons' responses are plain r²SCAN's. The spectrum is of independent electrons on a finer mesh, with the empty bands raised by HSE06's shift. Tauc's line is fitted where α is 30,000 to 200,000 per cm, and no gap is given where it ends well below the cells' lowest transitions. The index is at 633 nm, from ε∞ in a finite field, with that spectrum's dispersion.", "check_against_measurements": {"summary": "Against measurements on dense films and bulk glasses of oxides and oxynitrides, this method's mean error, and its root-mean-square error in a change, were: density 1% low and 5% (45 cases); Young's modulus 18% low and 21% (29 cases); index 1% high and 3% (34 cases); dielectric constant κ 3% low and 37% (76 cases); Tauc gap 13% low and 23% (31 cases, and 1 with no value). Over amorphous materials of all sorts, they were 1% high and 2% for 50 bond lengths, and 1% high and 13% for 53 coordination numbers. No formation energy or thermal conductivity was compared.", "properties": {"density": {"bar": "met", "least_change_taken_as_resolved": "12%"}, "Young's modulus": {"bar": "missed, with an error in a change of 21% (23% among films), against a bar of 11% and 64% for predicting no change", "least_change_taken_as_resolved": "26%"}, "refractive index": {"bar": "missed, with an error in a change of 4.1% among films, against a bar of 3.5% and 19% for predicting no change", "least_change_taken_as_resolved": "7%"}, "dielectric constant κ": {"bar": "missed, with an error in a change of 37% (45% among films), against a bar of 15% and 90% for predicting no change", "least_change_taken_as_resolved": "57%"}, "Tauc gap": {"bar": "missed, with an error in a change of 23%, against a bar of 9% and 39% for predicting no change", "least_change_taken_as_resolved": "26%"}, "mean bond length": {"bar": "missed, with an error in a change of 2.7% among films, against a bar of 2% and 22% for predicting no change", "least_change_taken_as_resolved": "4%"}, "mean coordination number": {"bar": "missed, with an error in a change of 13% (15% among films), against a bar of 10% and 69% for predicting no change", "least_change_taken_as_resolved": "17%"}}}, "atoms_in_the_cell": {"Al": 26, "Hf": 4, "La": 8, "O": 63, "Zr": 2}, "density_g_per_cm3": 5.029, "youngs_modulus_gpa": 137.119, "mean_coordination": 5.525, "mean_bond_length_angstrom": 2.065, "formation_energy_ev_per_atom": -3.435, "static_dielectric_constant": 18.577, "refractive_index": 1.87, "tauc_gap_ev": 5.777, "bulk_modulus_gpa": 113.096, "shear_modulus_gpa": 52.822, "electronic_dielectric_constant": 3.423, "hse06_gap_between_levels_at_gamma_ev": 5.491, "failures": [], "structure_from_the_learned_potential": {"cubic_cell_side_angstrom": 10.716, "positions_angstrom": {"Al": [[4.318, 4.086, 3.71], [8.429, 0.772, 3.911], [9.413, 4.442, 7.637], [6.801, 3.062, 3.915], [0.632, 5.797, 3.775], [0.063, 4.171, 10.556], [6.286, 9.141, 6.265], [8.849, 8.526, 3.033], [2.194, 0.39, 8.416], [9.095, 1.859, 1.329], [4.816, 7.549, 10.657], [9.992, 1.755, 9.103], [9.618, 3.916, 2.9], [5.567, 1.619, 1.63], [3.609, 9.713, 1.217], [10.433, 9.361, 8.751], [4.838, 10.114, 8.777], [0.182, 6.365, 9.062], [2.471, 7.909, 9.245], [6.067, 4.239, 6.692], [1.001, 0.679, 0.355], [9.329, 9.437, 5.875], [4.663, 5.22, 9.246], [4.683, 7.161, 7.131], [1.951, 2.793, 3.297], [8.069, 0.016, 8.328]], "Hf": [[0.478, 7.889, 1.108], [3.032, 5.787, 1.553], [1.578, 8.049, 6.298], [0.035, 1.701, 5.999]], "La": [[4.672, 8.123, 3.798], [7.934, 6.084, 4.811], [6.722, 2.664, 9.481], [7.897, 6.015, 1.178], [4.605, 1.362, 5.729], [2.095, 4.438, 7.11], [7.494, 7.104, 8.444], [7.539, 9.918, 0.579]], "O": [[6.258, 7.356, 6.045], [2.162, 9.267, 8.099], [8.559, 1.046, 9.895], [9.69, 5.785, 3.171], [4.158, 6.992, 8.937], [4.201, 5.81, 3.306], [6.572, 7.745, 10.53], [1.472, 6.702, 2.525], [3.194, 3.763, 2.262], [7.743, 4.771, 6.835], [1.005, 6.287, 5.394], [7.315, 1.688, 1.346], [9.019, 3.33, 8.939], [3.896, 0.47, 7.778], [5.807, 4.185, 4.924], [10.344, 3.619, 6.306], [8.967, 8.158, 4.792], [8.027, 10.101, 2.938], [1.507, 1.656, 7.294], [1.68, 9.708, 1.001], [9.414, 1.017, 7.51], [7.809, 9.787, 6.749], [4.804, 5.353, 7.272], [3.439, 3.935, 9.13], [4.628, 5.729, 0.3], [0.411, 0.165, 9.28], [1.7, 4.511, 0.524], [4.015, 9.205, 10.108], [3.229, 9.964, 3.006], [0.455, 4.584, 8.744], [1.545, 9.517, 5.036], [2.248, 7.127, 0.114], [6.405, 0.163, 9.014], [10.188, 5.942, 10.715], [9.302, 2.13, 3.154], [6.47, 5.066, 9.338], [7.186, 1.627, 4.782], [0.484, 2.408, 10.279], [7.233, 7.367, 2.957], [3.127, 3.285, 4.774], [5.418, 8.778, 7.76], [1.69, 6.724, 8.054], [2.614, 0.971, 10.096], [9.705, 0.176, 4.984], [5.309, 2.574, 3.103], [9.076, 8.049, 1.238], [1.245, 1.487, 4.361], [4.896, 2.575, 0.331], [10.677, 8.884, 2.866], [4.201, 7.988, 1.559], [1.856, 1.613, 1.836], [10.469, 8.905, 7.057], [10.148, 0.463, 1.217], [7.806, 4.25, 3.158], [5.395, 9.995, 5.108], [0.648, 4.018, 3.451], [9.509, 6.255, 7.938], [5.164, 10.667, 1.336], [5.772, 2.654, 7.301], [0.358, 8.092, 9.708], [8.696, 9.247, 9.121], [9.503, 3.633, 1.107], [3.505, 7.577, 5.948]], "Zr": [[1.298, 10.397, 3.242], [2.895, 2.858, 0.165]]}}, "structure_relaxed_by_dft": {"cubic_cell_side_angstrom": 10.707, "positions_angstrom": {"Al": [[4.307, 4.083, 3.724], [8.416, 0.776, 3.891], [9.416, 4.442, 7.62], [6.793, 3.056, 3.893], [0.624, 5.792, 3.761], [0.071, 4.173, 10.548], [6.291, 9.125, 6.266], [8.84, 8.496, 3.023], [2.202, 0.396, 8.413], [9.081, 1.821, 1.258], [4.788, 7.542, 10.637], [10.01, 1.762, 9.101], [9.599, 3.903, 2.858], [5.542, 1.609, 1.636], [3.585, 9.7, 1.211], [10.446, 9.359, 8.75], [4.851, 10.11, 8.781], [0.194, 6.361, 9.049], [2.462, 7.911, 9.231], [6.076, 4.24, 6.688], [1.025, 0.669, 0.355], [9.319, 9.425, 5.869], [4.659, 5.215, 9.233], [4.674, 7.163, 7.124], [1.942, 2.788, 3.298], [8.075, 0.009, 8.332]], "Hf": [[0.47, 7.852, 1.101], [3.041, 5.786, 1.554], [1.557, 8.05, 6.285], [0.023, 1.693, 5.993]], "La": [[4.645, 8.134, 3.796], [7.929, 6.068, 4.791], [6.741, 2.666, 9.496], [7.855, 6.006, 1.159], [4.629, 1.367, 5.729], [2.103, 4.424, 7.099], [7.494, 7.095, 8.439], [7.509, 9.886, 0.598]], "O": [[6.251, 7.347, 6.035], [2.143, 9.272, 8.086], [8.607, 1.084, 9.989], [9.676, 5.789, 3.129], [4.147, 6.985, 8.921], [4.202, 5.807, 3.321], [6.548, 7.749, 10.508], [1.483, 6.692, 2.522], [3.186, 3.772, 2.277], [7.752, 4.776, 6.822], [1.002, 6.281, 5.384], [7.285, 1.665, 1.359], [9.023, 3.316, 8.907], [3.904, 0.467, 7.776], [5.808, 4.176, 4.924], [10.338, 3.612, 6.29], [8.96, 8.143, 4.79], [8.021, 10.078, 2.941], [1.491, 1.657, 7.302], [1.679, 9.686, 0.984], [9.404, 1.006, 7.534], [7.811, 9.758, 6.77], [4.816, 5.355, 7.267], [3.428, 3.936, 9.11], [4.634, 5.727, 0.295], [0.423, 0.172, 9.286], [1.703, 4.513, 0.527], [4.006, 9.194, 10.091], [3.189, 9.938, 3.0], [0.452, 4.58, 8.737], [1.469, 9.51, 5.016], [2.255, 7.109, 0.102], [6.425, 0.181, 9.027], [10.186, 5.943, 10.705], [9.265, 2.133, 3.117], [6.474, 5.056, 9.34], [7.186, 1.637, 4.782], [0.513, 2.412, 10.273], [7.227, 7.364, 2.939], [3.112, 3.28, 4.795], [5.429, 8.771, 7.767], [1.688, 6.721, 8.036], [2.636, 0.96, 10.096], [9.673, 0.185, 4.988], [5.286, 2.565, 3.112], [9.055, 8.036, 1.219], [1.223, 1.49, 4.351], [4.894, 2.594, 0.344], [10.658, 8.843, 2.85], [4.182, 7.973, 1.553], [1.894, 1.611, 1.835], [10.45, 8.899, 7.062], [10.207, 0.464, 1.288], [7.784, 4.26, 3.127], [5.398, 9.996, 5.122], [0.635, 4.015, 3.422], [9.506, 6.256, 7.927], [5.134, 10.65, 1.332], [5.789, 2.661, 7.318], [0.376, 8.083, 9.698], [8.712, 9.259, 9.146], [9.48, 3.618, 1.066], [3.493, 7.603, 5.952]], "Zr": [[1.253, 10.398, 3.202], [2.887, 2.858, 0.168]]}}, "run_times": ["melt and quench on the learned potential PET-MAD-S 1.6 (with VASP's single points, to correct its pressure), 6 runs (103 atoms): 5,715 to 5,945 s each on 4 vCPUs (AMD EPYC).", "r²SCAN+rVV10 relaxation in VASP, 6 runs (103 atoms): 387 to 1,584 s each on 16 vCPUs (AMD EPYC, Intel Xeon).", "r²SCAN response to a field in VASP, 4 runs (103 atoms): 1,110 to 2,257 s each on 16 vCPUs (AMD EPYC, Intel Xeon).", "r²SCAN response to a field in VASP (again, by damped steps, as the Born charges had missed their sum rule) (103 atoms): 2,574 s on 16 vCPUs (AMD EPYC).", "r²SCAN+rVV10 force constants in VASP, 4 runs (103 atoms): 737 to 1,438 s each on 16 vCPUs (AMD EPYC).", "r²SCAN+rVV10 elastic constants in VASP, 6 runs (103 atoms): 1,220 to 1,785 s each on 16 vCPUs (AMD EPYC, Intel Xeon).", "HSE06 levels in VASP, 4 runs (103 atoms): 136 to 233 s each on 16 vCPUs (AMD EPYC, Intel Xeon).", "r²SCAN optical spectrum in VASP, 4 runs (103 atoms): 617 to 1,193 s each on 16 vCPUs (AMD EPYC, Intel Xeon)."]}